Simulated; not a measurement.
{"formula": "ZnAu2(CN)8·8H2O", "space_group": "P-1", "property": "band gap under pressure", "method": {"name": "r²SCAN+rVV10, from cells of slightly less and more volume with the shape and atoms relaxed, at 0 K", "program": "dft", "known_error": "In our tests of r²SCAN on nine mostly stiff crystals without moments, the gap's dE/d ln V was on average 1.0 eV from the measured one and its dE/dP 7 meV per GPa, though a soft crystal's error per GPa can be many times that."}, "notes": ["Its molecules, chains or layers are only weakly bound to one another, so the modulus, and any slope per GPa, is rough.", "The slopes leave out spin–orbit coupling, which can change them.", "The remaining notes are on the crystal's structure and ground state.", "In our tests on compounds of Rh, Ir, Pd, Pt or Au with oxygen or a halogen, the gap in r²SCAN+rVV10 was typically 30 to 50% narrower than HSE06's, which may itself be too wide."], "structure": {"cell": {"a": 6.369, "b": 8.289, "c": 10.159, "alpha": 93.61, "beta": 104.9, "gamma": 99.47}, "sites": [["Zn", "1a", 0, 0, 0], ["Au", "1f", 0.5, 0, 0.5], ["Au", "1g", 0, 0.5, 0.5], ["C", "2i", 0.01, 0.4241, 0.6832], ["C", "2i", 0.0967, 0.7309, 0.5893], ["C", "2i", 0.3233, 0.0063, 0.3081], ["C", "2i", 0.4531, 0.2246, 0.5519], ["O", "2i", 0.0151, 0.2547, 0.0304], ["O", "2i", 0.2613, 0.0285, 0.9123], ["O", "2i", 0.3974, 0.4476, 0.163], ["O", "2i", 0.4154, 0.7034, 0.0027], ["N", "2i", 0.0215, 0.3826, 0.7906], ["N", "2i", 0.1523, 0.8645, 0.642], ["N", "2i", 0.2242, 0.0099, 0.1966], ["N", "2i", 0.4291, 0.3553, 0.5834], ["H", "2i", 0.0195, 0.3016, 0.9439], ["H", "2i", 0.1461, 0.3202, 0.0986], ["H", "2i", 0.2307, -0.0051, 0.8148], ["H", "2i", 0.2672, 0.7299, 0.9752], ["H", "2i", 0.3834, 0.1248, 0.9384], ["H", "2i", 0.4051, 0.6181, 0.0651], ["H", "2i", 0.4702, 0.4932, 0.2576], ["H", "2i", 0.4975, 0.3906, 0.1259]], "relaxed_in": "r²SCAN+rVV10", "starting_structure": "a measured one from the Crystallography Open Database"}, "values": {"gap_slope_with_pressure_meV_per_GPa": -131, "gap_slope_with_log_volume_eV": 2.17, "least_direct_gap_slope_with_log_volume_eV": 2.19, "hydrostatic_bulk_modulus_GPa": 16.6}, "ground_state": {"method": "r²SCAN+rVV10", "program": "dft", "energy_above_hull_meV_per_atom": 298, "band_gap_eV": 3.97, "band_gap_with_spin_orbit_eV": 3.98, "magnetic_order": "none"}, "notes_on_the_results": {"notes": ["With 2% less and more volume (steps of 0.02 in ln V), and the shape and atoms relaxed, the pressure changes by +0.35 and −0.31 GPa, which is a bulk modulus of 16.6 GPa. Each 1% of volume changes a by 0.63%, b by 0.31% and c by 0.24%, and the angles too.", "The r²SCAN+rVV10 gap changes by −43 meV when squeezed and by +44 meV when stretched, so dE/d ln V is 2.17 eV and dE/dP is −131.3 meV per GPa.", "The least direct gap changes by −43 meV when squeezed and by +44 meV when stretched, so its dE/d ln V is 2.19 eV and its dE/dP is −132.2 meV per GPa.", "The remaining notes are on the crystal's structure and ground state.", "Its volume ends 6% smaller than in the measured structure from which it began. The calculation leaves out thermal and zero-point expansion."]}, "run_times": {"this_property": ["r²SCAN+rVV10 relaxation in a fixed cell, 11 runs (43 atoms, 90 k-points): from 26 s (1 step) to 1.9 min (5 steps) on 16 vCPUs, summing to 9.8 min.", "r²SCAN+rVV10 single point with band energies, 3 runs (43 atoms, 24 k-points, bands at 81 k-points): 17 to 26 s each on 16 vCPUs (AMD EPYC), summing to 61 s.", "Together these used 2.9 vCPU-hours."]}}